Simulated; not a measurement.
{"formula": "La2(SeO3)3", "space_group": "Pnma", "property": "relaxed structure and formation energy", "method": {"name": "r²SCAN", "program": "dft", "known_error": "On oxides and halides in our tests, it missed measured formation enthalpies by 0.07 eV per atom and volumes by 1% on average. Its competing phases and elements may have used any of our builds. Put on one zero, their energies agreed within 0.13 meV per atom in nine of ten, but about one magnetic run in fifty ended in another state."}, "notes": ["A learned potential took the relaxation's first steps, and DFT finished it. No distortion of lower symmetry was looked for, except any that an order of spins or orbitals brings, so the crystal may be unstable against one.", "The hull is built from a list of measured and predicted phases of these elements, in the same method. Most of those were relaxed by a learned potential and then loosely by DFT, which in a few left the potential's cell as it was.", "A label such as Se1 counts that element's sites, in the structure's order.", "The formation energy is relative to double hcp La, trigonal Se and O₂ molecules.", "The gap in r²SCAN is typically 20 to 30% too narrow, by our tests."], "caution": "Some of these results are doubtful; see the notes after them.", "structure": {"cell": {"a": 8.476, "b": 14.327, "c": 7.1}, "sites": [["La", "8d", 0.1987, 0.0639, 0.1813], ["Se", "4c", 0.4572, 0.25, 0.408], ["Se", "8d", 0.0478, 0.1245, 0.68], ["O", "4c", 0.1565, 0.25, 0.0682], ["O", "8d", 0.0572, 0.6557, 0.7618], ["O", "8d", 0.0745, 0.0403, 0.8508], ["O", "8d", 0.1149, 0.575, 0.413], ["O", "8d", 0.2004, 0.0974, 0.534]], "relaxed_in": "r²SCAN", "before_relaxation": {"source": "a measured one from the Crystallography Open Database", "space_group": "Pnma", "cell": {"a": 8.419, "b": 14.227, "c": 7.072}, "sites": [["La", "8d", 0.1978, 0.0638, 0.1797], ["Se", "4c", 0.4552, 0.25, 0.4085], ["Se", "8d", 0.0475, 0.1253, 0.6798], ["O", "4c", 0.1546, 0.25, 0.0656], ["O", "8d", 0.0592, 0.6558, 0.763], ["O", "8d", 0.0726, 0.0407, 0.8495], ["O", "8d", 0.1178, 0.5784, 0.4102], ["O", "8d", 0.1971, 0.0962, 0.5323]]}}, "values": {"formation_energy_eV_per_atom": -2.044, "energy_above_hull_meV_per_atom": 0, "cohesive_energy_eV_per_atom": 4.97, "band_gap_eV": 4.05, "gap_is_direct": false, "least_direct_gap_eV": 4.12, "density_g_per_cm3": 5.07, "volume_Å3_per_atom": 15.4, "magnetic_order": "none", "dimensions_of_bonding": 3, "is_polar": false, "nearest_neighbours_Å": {"Se–O": 1.69, "La–O": 2.48}, "neighbours": {"La": "10 O at 2.48 to 2.81 Å", "Se1 and Se2": "3 O at 1.69 to 1.73 Å [SeO₃ trigonal pyramid]", "O1, O2 and O5": "1 Se at 1.70 to 1.71 Å and 2 La at 2.52 to 2.81 Å", "O3": "1 Se at 1.73 Å and 3 La (1 at 2.59, 1 at 2.72 and 1 at 2.77 Å)", "O4": "1 Se at 1.69 Å and 2 La at 2.48 and 2.68 Å"}, "lowest_mixture_of_other_formulas": [{"formula": "La2(SeO4)3", "space_group": "C2/c", "share_of_atoms": 0.607, "formation_energy_eV_per_atom": -1.741, "structure_is_by_analogy": true}, {"formula": "La2O2(SeO4)", "space_group": "C2/c", "share_of_atoms": 0.321, "formation_energy_eV_per_atom": -2.577, "structure_is_by_analogy": true}, {"formula": "Se", "share_of_atoms": 0.071}], "energy_above_that_mixture_meV_per_atom": -158}, "measured": ["Measured at 300 K: a = 8.419 Å, b = 14.227 Å and c = 7.072 Å (Harrison, Acta Crystallographica C, 2000; COD 2010987). The relaxed volume is 1.8% larger. In the measured cell, the relaxed fractional coordinates put every atom within 0.06 Å of its measured place.", "Measured: formation enthalpy -2852.2 kJ/mol, or -2.1115 eV/atom (298 K).", "Measured: formation enthalpy -2852.2 kJ/mol, or -2.1115 eV/atom (298.15 K, solution calorimetry).", "Measured: formation enthalpy -2852.2 kJ/mol (298 K).", "Measured: volume 15.13 Å³/atom (300 K, diffraction)."], "notes_on_the_results": {"notes": ["Through its 10 O, La shares faces with 2 La, edges with 3 La and 3 Se, and corners with 1 La and 4 Se. Through its 3 O, Se1 shares edges with 2 La, and corners with 2 La. Through its 3 O, Se2 shares edges with 2 La, and corners with 3 La.", "Learned potentials relaxed some other structures of this formula and put them higher, and DFT didn't calculate them, so one may still be lower. The nearest is in space group P-1, and is estimated to lie about 10 meV per atom higher.", "The relaxed crystal is itself among the listed phases, one from the Materials Project, and the Materials Project or the COD lists a sample in its space group.", "No moments survive from a start with parallel spins.", "The band gap is indirect, from Γ to the zone-boundary point k = (0, 0, 0.5). The least direct gap lies at a point near k = (0.04, 0, 0.39). Here k is in the reciprocal axes of the conventional cell."]}, "run_times": {"relaxation_and_ground_state": ["The learned potential PET-MAD, first guess at the structure, which DFT may not use (56 atoms): 15 s on 4 vCPUs (Intel Xeon).", "r²SCAN single point, 2 runs (56 atoms): 21 s (12 k-points, spin-polarised) and 29 s (48 k-points) on 16 vCPUs (AMD EPYC).", "r²SCAN relaxation (56 atoms, 12 k-points, 7 steps): 28 s on 16 vCPUs (AMD EPYC).", "r²SCAN single point with band energies, 2 runs (56 atoms, 12 k-points): 47 s (bands at 28 k-points) and 53 s (bands at 50 k-points) on 16 vCPUs (AMD EPYC).", "Together these used 48 vCPU-minutes."]}}